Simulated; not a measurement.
{"formula": "GaGeTe", "space_group": "R-3m", "property": "point defect", "of": {"defect": "Ge vacancy"}, "method": {"name": "HSE06 supercell at one k-point, with the atoms held where r²SCAN+rVV10 left them after a search in PBEsol, and corrected for its size", "program": "VASP 6.6.1, with our DFT code for the band gap and the permittivities, and pydefect 0.10.1 for the correction", "known_error": "This sort of defect wasn't checked systematically, but donors' levels deeper than 0.1 eV were 0.3 eV from measured ones on average, and anion vacancies' 0.5 eV."}, "notes": ["A shallow level's depth isn't the hybrid's own, since the model takes its mass and permittivity from the study in r²SCAN.", "The remaining notes are on the crystal's structure and ground state.", "Without spin–orbit coupling, a narrow gap in r²SCAN+rVV10 of a compound of Sb, Te, Hg or Tl can be too wide as well as too narrow."], "caution": "Some of these results are doubtful; see the notes after them.", "values": {"host_band_gap_eV": 0.9, "stable_charges": [0, -1, -2], "transition_levels": [{"charges": "0/-1", "above_valence_band_eV": 0.03, "below_conduction_band_eV": 0.87, "kind": "shallow acceptor"}, {"charges": "-1/-2", "above_valence_band_eV": 0.1, "below_conduction_band_eV": 0.8, "kind": "shallow acceptor"}]}, "structure": {"cell": {"a": 4.05, "c": 35.078}, "sites": [["Ga", "6c", 0, 0, 0.2472], ["Ge", "6c", 0, 0, 0.178], ["Te", "6c", 0, 0, 0.3835]], "relaxed_in": "r²SCAN+rVV10", "starting_structure": "a calculated one from the Materials Project"}, "ground_state": {"method": "r²SCAN+rVV10", "program": "our DFT code", "energy_above_hull_meV_per_atom": 0, "magnetic_order": "none"}, "notes_on_the_results": {"notes": ["Charges from +2 to −2 were calculated, in a supercell of 48 atoms whose images lie 10.7 Å apart. There, at one mean-value k-point, away from Γ, VASP relaxed 16 defect structures with PBEsol, and then, with r²SCAN+rVV10, the best at each charge that the defect held. A relaxation stops, often at its first step in the second functional, once it is predicted to gain under 4 meV more in the first or 8 meV in the second, and that gain is counted. One that runs out of steps may have up to 50 meV left. The size correction (after Kumagai and Oba) uses a static permittivity of 8.3 to 12.7 by axis, from our DFT code's perturbation theory with r²SCAN. That functional gives this crystal a direct gap of only 0.55 eV, so the permittivity is a rough one, from a coarse k-mesh that avoids the points of high symmetry.", "VASP then ran HSE06 on three of the defect's structures and on the perfect cell, with the atoms held. Those are the states that were stable in r²SCAN or might become so, and the hybrid hasn't tested any other charge. The valence-band top is the perfect cell's highest level, moved by r²SCAN's step from its k-point to the true top, and the gap of 0.9 eV is HSE06's by our DFT code. These values leave out spin–orbit coupling, which narrows the ground state's gap by 0.07 eV.", "As the Fermi level rises through the gap, the defect's charge goes from 0 to −1, then −2. (0/−1) is shallow: no deeper state of its hole was found, and a hydrogen-like model with a calculated band mass of 0.22 free-electron masses binds it by roughly 0.025 eV. (−1/−2) is shallow: no deeper state of its hole was found, and a hydrogen-like model with a calculated band mass of 0.22 free-electron masses binds it by roughly 0.099 eV. No positive state was found to be stable in the gap.", "Counting from the valence-band top, the study from r²SCAN+rVV10's energies, in the same gap, has (0/−1) shallow, about 0.025 eV from the valence-band top by a hydrogen-like model; (−1/−2) shallow, about 0.099 eV from the valence-band top by a hydrogen-like model.", "At a charge of −2, one Ga atom nearby moves 2.3 Å, into the empty site, and then has 3 Ge at 2.45 to 2.54 Å and 1 Te at 2.91 Å.", "At a charge of −2 it has in effect become Ga on Ge's site beside a vacancy of Ga. No barrier to that change was calculated, so a plain vacancy may persist, with other levels. Only the nearest neighbours are listed, so longer bonds may be left out."]}, "run_times": {"this_property": ["Our DFT code, r²SCAN single point, 2 runs (6 atoms): 6 s (64 k-points) and 7 s (338 k-points) on 4 vCPUs (AMD EPYC).", "Our DFT code, r²SCAN single point with band energies, 3 runs (6 atoms): from 7 s (98 k-points, bands at 4 k-points) to 13 s (169 k-points, bands at 88 k-points) on 4 vCPUs (AMD EPYC), summing to 29 s.", "Our DFT code, HSE06 single point with band energies (6 atoms, 100 k-points, bands at 2 k-points): 15 min on 16 vCPUs (AMD EPYC).", "Our DFT code, r²SCAN DFPT permittivity and Born charges with their ground state (6 atoms, 64 k-points): 5.6 min on 4 vCPUs (AMD EPYC).", "Our DFT code, r²SCAN DFPT Γ-point phonons with their ground state (6 atoms, 64 k-points): 9.0 min on 4 vCPUs (AMD EPYC).", "pydefect, finite-size charge corrections, 17 runs: 2 to 3 s each on 4 vCPUs, summing to 42 s.", "Its runs, timed or not, include those on the perfect crystal, and the semilocal search for the defect's structures."]}}